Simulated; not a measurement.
{"formula": "Ag5Sn", "space_group": "C2", "property": "electric field gradients and quadrupole couplings", "method": {"name": "r²SCAN", "program": "dft", "known_error": "In our tests on 74 crystals, 83 quadrupole couplings of various elements lay typically 10% from the measured ones, and within 25% four times in five, though small ones can be far off."}, "notes": ["The gradients are for atoms at rest. Vzz is the tensor's principal value of largest size. A site's number counts its element's sites in the structure's order.", "Spin–orbit coupling is left out, which can move the gradients at and beside Sn. In our tests it moved some heavy elements' by next to nothing, and Bi's in Bi₂Se₃ by over half.", "The remaining notes are on the crystal's structure and ground state.", "r²SCAN puts grey tin, the reference for Sn, about 0.1 eV per atom too far below white tin, the metal (against the real difference in Mehl et al., arXiv:2010.07168). So a metal's formation energy can be about 0.1 eV too high for each Sn atom, as our fit to measured intermetallics also finds, with a wide scatter. That changes its energy above the hull only where elemental Sn is a competing phase."], "caution": "Some of these results are doubtful; see the notes after them.", "values": {"sites": {"Ag1": {"Vzz_1e21_V_per_m2": -0.86, "asymmetry": 0.46, "Vzz_axis": "along b"}, "Ag2": {"Vzz_1e21_V_per_m2": -0.94, "asymmetry": 0.35, "Vzz_axis": "at 34° to its shortest bond (to Ag)"}, "Ag3": {"Vzz_1e21_V_per_m2": -1.04, "asymmetry": 0.07, "Vzz_axis": "at 35° to its shortest bond (to Ag)"}, "Sn": {"Vzz_1e21_V_per_m2": -1.51, "asymmetry": 0.19}}}, "structure": {"cell": {"a": 8.908, "b": 5.112, "c": 5.653, "beta": 121.75}, "sites": [["Ag", "2a", 0, 0, 0], ["Ag", "4c", 0.1654, 0.5034, 1.0002], ["Ag", "4c", 0.1664, 0.6673, 0.4993], ["Sn", "2b", 0, 0.167, 0.5]], "relaxed_in": "r²SCAN", "starting_structure": "a calculated one from the Alexandria database"}, "ground_state": {"method": "r²SCAN", "program": "dft", "energy_above_hull_meV_per_atom": 15, "magnetic_order": "none"}, "notes_on_the_results": {"notes": ["At Ag1, a coarser mesh of k-points changes the gradient by 16%.", "At Ag2, a coarser mesh of k-points changes the gradient by 8%.", "At Ag3, a coarser mesh of k-points changes the gradient by 9%.", "By Löwdin's projections, Ag1's d orbitals hold 9.86 electrons, and dxy + dx²−y² − (dxz + dyz)/2 − dz² is −0.01, with z along the axis of Vzz; Ag2's d orbitals hold 9.86 electrons, and dxy + dx²−y² − (dxz + dyz)/2 − dz² is −0.01, with z along the axis of Vzz; Ag3's d orbitals hold 9.85 electrons, and dxy + dx²−y² − (dxz + dyz)/2 − dz² is −0.02, with z along the axis of Vzz. These counts move charge from anions to cations, so they compare only between sites with like neighbours, and to about 0.03 electron. A positive imbalance makes Vzz more positive, but uneven p orbitals, which aren't counted, often outweigh it.", "At Sn, a coarser mesh of k-points may change the gradient by up to a quarter, or by 0.04 × 10²¹ V/m² where it is small.", "The remaining notes are on the crystal's structure and ground state.", "The crystal's structure is within 0.1 Å of space group R32."]}, "run_times": {"this_property": ["r²SCAN single point with electric field gradients, 2 runs (6 atoms): 23 s (1,764 k-points) and 40 s (3,840 k-points) on 16 vCPUs (AMD EPYC).", "r²SCAN single point (6 atoms, 864 k-points): 43 s on 4 vCPUs (AMD EPYC).", "Together these used 20 vCPU-minutes."]}}